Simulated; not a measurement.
{"formula": "La5CuBi3", "space_group": "P6_3/mcm", "property": "Raman spectrum", "method": {"name": "harmonic modes at Γ, from force constants by displacements in r²SCAN+rVV10", "program": "The DFT code, with our own scripts for the modes and their symmetries", "known_error": "In our tests on 8 metals, half of 23 measured Raman lines were met within 2.1%, but three were 13 to 15% off."}, "notes": ["Only a few kinds of bond are examined in naming a mode's motion, so it may also stretch others.", "The lines' areas aren't calculated.", "Scattering by magnons is left out.", "The k-points can move a metal's low modes far: in our tests a denser mesh raised one by half in one metal, and made a large imaginary one real in another.", "The vibrations are calculated without spin–orbit coupling, which can shift them with such heavy atoms."], "caution": "Some of these results are doubtful; see the notes after them.", "values": {"lines_allowed_by_symmetry": 10, "strongest_line_cm-1": null, "strongest_line_percent_of_area": null, "strongest_line_efficiency_1e-9_per_cm_per_sr": null, "total_efficiency_1e-9_per_cm_per_sr": null, "lines": [{"frequency_cm-1": 48, "symmetry": "E1g", "kinetic_energy_and_motion": "Bi 60%, La 40%"}, {"frequency_cm-1": 56, "symmetry": "E2g", "kinetic_energy_and_motion": "Bi 62%, La 38%"}, {"frequency_cm-1": 70, "symmetry": "E1g", "kinetic_energy_and_motion": "La 98%"}, {"frequency_cm-1": 72, "symmetry": "E2g", "kinetic_energy_and_motion": "La 63%, Bi 37%"}, {"frequency_cm-1": 73, "symmetry": "A1g", "kinetic_energy_and_motion": "Bi 73%, La 27%"}, {"frequency_cm-1": 92, "symmetry": "E2g", "kinetic_energy_and_motion": "Bi 61%, La 39%"}, {"frequency_cm-1": 98, "symmetry": "E1g", "kinetic_energy_and_motion": "La 62%, Bi 38%; stretches La–Bi"}, {"frequency_cm-1": 106, "symmetry": "E2g", "kinetic_energy_and_motion": "La 86%; stretches La–Bi"}, {"frequency_cm-1": 109, "symmetry": "A1g", "kinetic_energy_and_motion": "La 73%, Bi 27%; stretches La–Bi"}, {"frequency_cm-1": 126, "symmetry": "E2g", "kinetic_energy_and_motion": "La 73%, Bi 27%; stretches La–Bi"}], "optical_modes_by_where_symmetry_allows_them": {"Raman": "2A1g + 3E1g + 5E2g", "infrared": "3A2u + 5E1u", "neither Raman nor infrared": "3A2g + B1g + 4B1u + 2B2g + 2B2u + 4E2u"}}, "structure": {"cell": {"a": 9.789, "c": 6.744}, "sites": [["La", "4d", "1/3", "2/3", 0], ["La", "6g", 0.2552, 0, 0.25], ["Cu", "2b", 0, 0, 0], ["Bi", "6g", 0.6157, 0, 0.25]], "relaxed_in": "r²SCAN+rVV10", "starting_structure": "a calculated one from the Materials Project"}, "ground_state": {"method": "r²SCAN+rVV10", "program": "dft", "energy_above_hull_meV_per_atom": 29, "magnetic_order": "ferromagnetic"}, "notes_on_the_results": {"notes": ["In r²SCAN+rVV10 the crystal has no gap, so any laser would be in resonance.", "The lowest frequency is too near zero to tell whether the crystal would distort, since for such a vibration a real one under 20 cm⁻¹ can't be told from an imaginary one.", "In its harmonic spectrum, by frozen waves, a mode at Γ or on the zone's boundary is too soft, beside the calculation's noise, to be sure of its frequency or that it's real.", "The remaining notes are on the crystal's structure and ground state.", "DFT often gives a metal weak moments that the real one lacks, so this one's may not be real."]}, "run_times": {"this_property": ["r²SCAN+rVV10 finite-difference Γ-point phonons with their ground state (18 atoms, 200 k-points, spin-polarised): 25 min on 16 vCPUs (AMD EPYC)."]}}